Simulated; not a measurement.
{"property": "capture of carriers at a defect's level", "host": "wurtzite ZnO", "formula": "ZnO", "space_group": "P6_3mc", "defect": "a vacancy of Zn", "symbol": "v_Zn", "level": "(0/-1)", "series": ["Capture at the levels of v_Zn in wurtzite ZnO", "Capture at the (0/-1) level of v_Zn in wurtzite ZnO, alone and with a neighbouring defect", "Capture at the (0/-1) level of defects on a site of Zn in wurtzite ZnO", "Capture at the (0/-1) level of a vacancy on a cation's site, in several hosts"], "method": "Every value is calculated by DFT, and not measured, in our plane-wave PAW DFT code. Each is under its method's name: the screened hybrid HSE06; DD-r²SCAN, which is r²SCAN with a share of 1/ε∞ = 0.229 of unscreened exact exchange; the middle-range hybrid HISS; or plain r²SCAN, whose gap is too narrow. The cell has 140 sites, on r²SCAN's lattice, with one mean-value k-point and smooth cutoffs centred on 510 eV (HSE06 and HISS) and 540 eV (DD-r²SCAN and r²SCAN). Each charge's start came from a search of many sites, shapes and spins in r²SCAN and HSE06, on an earlier build. HSE06 relaxed those starts. To find two states that a downhill path joins, one charge's structure is then given the other charge and relaxed. Each method relaxed both states at those spins, and followed each along the line through the minima, with closed shells kept unpolarised. Lower electronic states were searched for at both minima's structures, and not at the other points. The points take a looser SCF tolerance than the default, which moved a test's energy by under 0.2 meV. Where the carrier leaves its orbital on the defect, the difference of the two curves is extended as a straight line. Levels have Kumagai and Oba's correction (Phys. Rev. B 89, 195205), and count from that method's own band edges. The ions beyond the cell are added, as a second vibration that a point charge displaces, to the relaxation energies, Huang–Rhys factors, light, barriers and cross-sections. Cross-sections follow Alkauskas, Yan and Van de Walle (Phys. Rev. B 90, 075202), on each method's anharmonic curves. All take HSE06's electron–phonon coupling with the bands within 26 meV of the edge, uncorrected for the cell's charge, and a point charge's Sommerfeld factor at HSE06's harmonic mean mass. That analysis is by our own code. There is no spin–orbit coupling, dispersion term, vibrational entropy or narrowing of the gap by vibrations.", "lab_check": {"result": "This kind missed most of the marks that were set before it was compared with measurements. Only its levels passed. The figures are HSE06's, mostly for Si, Ge and GaN, and no gate oxide or silicon nitride was checked.", "levels": "Passed in HSE06 and DD-r²SCAN, and missed in the other two. 55 of 57 were found, and missed by 0.13 eV on average (10% of the gap), and by up to 0.67. DD-r²SCAN's missed by 0.13, HISS's by 0.18 and r²SCAN's by 0.28. Differences within a host missed by 0.14 eV, which is 90% of their mean size, though those over 0.2 eV had the right sign in 93% of pairs. The only three in oxides (Ga₂O₃ and ZnO) were all about 0.4 eV too shallow (34 to 71% of their depth). HSE06's gaps of GaN and AlN are 8% too narrow, and the other hybrids' 5 to 16% too wide. Oxides' gaps may be further off.", "relaxation_energies": "Missed. 20 were too large by 0.17 eV on average (53% of the measured mean), as an offset and not a factor, and the other hybrids' were larger still. In GaN about 0.07 eV of that comes from how the measured ones are defined. Changes within a host were good to 28%, and those over 0.1 eV had the right sign in 96% of pairs. Ten phonon energies were 37% too low, largely as they leave out the ions beyond the cell.", "light": "Missed. All 16 energies were too low, by 0.45 eV on average (17%; DD-r²SCAN's missed by 12% and HISS's by 11%) and by up to 1.3 in ZnO, though changes over 0.2 eV within a host all had the right sign. Ten widths in GaN were within 11% on average, but their order was unreliable.", "cross_sections": "Missed badly. 30 of 44 got a value. The 16 that release under three times their relaxation energy were off by a median factor of 10, and by up to 10⁵. The other 14 were off by a median factor of about 6,000, and by up to 10¹⁰ or more, nearly all too low, as were all 7 at attractive centres.", "barriers": "Missed. The cross-sections' own had a value for only 11, which missed by 0.02 eV on average, or as much as their size. Of the 16 classical barriers on the curves, 8 were under 0.1 eV, and the rest were 0.12 to 2.3 eV. So a high barrier or a small cross-section here doesn't show that the real capture is slow."}, "known_error": "A random sample, of 69 levels of 25 defects, was repeated in HSE06 in a cell about twice as large, at one k-point. In gaps over 2 eV the levels moved by 0.3% of the gap on average, the relaxation energies by 1.5% of their mean and the barriers by 5% of theirs. In narrower gaps those were 1.3%, 7% and 27%, the last mostly in a few cases. Cross-sections typically moved under twofold, but at worst by over 10⁵ (in Ge). By the later, fuller set of those repeats, about one in nine distances between the minima, and one in seven Huang–Rhys factors, moved by 10% or more. Searching 26 crossings in all coordinates changed their barriers by about 20% of their mean, and lowered 5 by over 0.1 eV. In a small cell, VASP's HSE06 repeated 172 sums of the two relaxation energies to 0.3% of their mean in the wider gaps, and to 0.5% in the narrower. In one more it ended in another electronic state, and was 55% higher. A barrier that rests on an extended curve is rough. Searching 61 defects again, with three times the random moves, found a lower state at 7 of their 183 stable charges (4%).", "definitions": "Q is the mass-weighted distance along the straight line from the higher charge's minimum (x = 0) to the lower's (x = 1). A charge's relaxation energy is its energy at the other's structure above its own minimum. Its phonon energy is from the cell's curvature along Q about that minimum, and its Huang–Rhys factor counts the phonons in its relaxation. A barrier on the curves is the least classical energy at which the two states meet, with the carrier at its band's edge. Tunnelling or a crossing off the line can make a real activation energy far lower, and a repulsive centre's field adds to it. Marcus's is (released − λ)²/4λ, for the mean relaxation energy λ, where the two are within twofold. A capture is inverted if it releases more than the final charge's relaxation energy. Light's energies are vertical ones, between the level and that band's edge. They're given where they lie in the gap and both charges keep the carrier on the defect, and don't show that it glows. A width is at half height, for a Gaussian. It takes one vibration along the line for all those in the cell, and so is narrower than they would give wherever soft and stiff ones both take part. A cross-section is for direct capture by many phonons alone, into one final structure, and is the coefficient over √(3kT/m), with the density-of-states mass. It leaves out capture through excited or hydrogen-like states, other vibrations, Auger capture and light, so a real one can be far larger. The carrier is taken to be in its band, though many oxides trap holes by themselves. A host's atom between the sites, with an empty site beside it, has sometimes just swung aside by about 1 Å, with its bonds whole. A small v is a vacancy.", "notes_with_values_in_HSE06_unless_they_name_another_method": ["Some of these results are doubtful; see the notes after them."], "band_gap_eV": {"HSE06": 2.54, "DD-r²SCAN": 3.35, "HISS": 3.46, "r²SCAN": 1.26}, "level_above_valence_band_eV": {"HSE06": 0.75, "DD-r²SCAN": 1.26, "HISS": 1.27, "r²SCAN": 0.2}, "distance_between_the_minima_u½Å": {"HSE06": 2.44, "DD-r²SCAN": 2.64, "HISS": 2.73, "r²SCAN": 0.69}, "longest_move_of_an_atom_Å": {"HSE06": 0.15, "DD-r²SCAN": 0.17, "HISS": 0.18, "r²SCAN": 0.06}, "part_of_each_relaxation_energy_from_ions_beyond_the_cell_eV": 0.21, "states": [{"charge": 0, "net_spin_μB": 2, "structure_in_HSE06": "A 4-fold site of Zn is empty.", "relaxation_energy_eV": {"HSE06": 0.53, "DD-r²SCAN": 0.73, "HISS": 0.91, "r²SCAN": 0.24}, "phonon_energy_meV": {"HSE06": 25, "DD-r²SCAN": 26, "HISS": 27, "r²SCAN": 23}, "Huang_Rhys_factor": {"HSE06": 16.0, "DD-r²SCAN": 23.0, "HISS": 29.0, "r²SCAN": 4.3}}, {"charge": -1, "net_spin_μB": 1, "structure_in_HSE06": "A 4-fold site of Zn is empty.", "relaxation_energy_eV": {"HSE06": 0.73, "DD-r²SCAN": 0.96, "HISS": 1.08, "r²SCAN": 0.24}, "phonon_energy_meV": {"HSE06": 31, "DD-r²SCAN": 32, "HISS": 33, "r²SCAN": 24}, "Huang_Rhys_factor": {"HSE06": 20.0, "DD-r²SCAN": 26.0, "HISS": 29.0, "r²SCAN": 4.3}}], "electron_capture": {"reaction": "v_Zn(0) + e⁻ → v_Zn(-1)", "centre": "neutral", "energy_released_eV": {"HSE06": 1.79, "DD-r²SCAN": 2.09, "HISS": 2.19, "r²SCAN": 1.06}, "barrier_rests_on_an_extended_curve_in": "HSE06, DD-r²SCAN, HISS and r²SCAN", "barrier_on_the_curves_eV": {"HSE06": "0.4 to 0.6, by where the extension begins"}, "Marcus's_barrier_eV": {"HSE06": 0.53, "DD-r²SCAN": 0.46, "HISS": 0.36, "r²SCAN": 0.7}, "emitted_light_eV": {"HSE06": 1.06, "DD-r²SCAN": 1.13, "HISS": 1.11, "r²SCAN": 0.82}, "its_width_at_0_K_eV": {"DD-r²SCAN": 0.45, "HISS": 0.48, "r²SCAN": 0.29}, "absorbed_light_that_frees_the_carrier_eV": {"HSE06": 2.32, "DD-r²SCAN": 2.82, "HISS": 3.1}, "direct_multiphonon_cross_section_at_300_K_cm²": {"DD-r²SCAN": 2.3e-20, "HISS": 7.6e-20, "r²SCAN": 3.7e-22}, "its_range_among_the_hybrids_in_decades": 0.5, "in_HSE06": {"coupling_eV_per_u½Å": 0.003, "coupling_taken_at": "v_Zn(-1)", "Sommerfeld_factor_at_300_K": 1.0}}, "hole_capture": {"reaction": "v_Zn(-1) + h⁺ → v_Zn(0)", "centre": "attractive", "energy_released_eV": {"HSE06": 0.75, "DD-r²SCAN": 1.26, "HISS": 1.27, "r²SCAN": 0.2}, "barrier_rests_on_an_extended_curve_in": "HSE06, DD-r²SCAN and HISS", "barrier_on_the_curves_eV": {"HSE06": 0.04, "DD-r²SCAN": "0.1 to 0.2, by where the extension begins", "HISS": 0.05, "r²SCAN": 0.0}, "Marcus's_barrier_eV": {"HSE06": 0.01, "DD-r²SCAN": 0.05, "HISS": 0.02, "r²SCAN": 0.0}, "emitted_light_eV": {"HSE06": 0.22, "DD-r²SCAN": 0.52, "HISS": 0.36}, "absorbed_light_that_frees_the_carrier_eV": {"HSE06": 1.48, "DD-r²SCAN": 2.22, "HISS": 2.35, "r²SCAN": 0.44}, "doubts_on_the_cross_section": "The coupling was taken at a minimum beyond the stretch over which the curves follow one orbital, so it may be another orbital's. A value over 2.5e-14 cm² passes what s-wave scattering allows at 300 K, so it only shows that the capture is very fast.", "direct_multiphonon_cross_section_at_300_K_cm²": {"HSE06": 2.8e-13, "HISS": 2.1e-13, "r²SCAN": 8.6e-14}, "its_range_among_the_hybrids_in_decades": 0.1, "in_HSE06": {"coupling_eV_per_u½Å": 0.042, "coupling_taken_at": "v_Zn(0)", "Sommerfeld_factor_at_300_K": 15.0, "coefficient_at_300_K_cm³_per_s": 2.5e-06, "cross_section_cm²": {"150 K": 4.8e-13, "450 K": 2.1e-13}, "its_activation_energy_near_300_K_eV": -0.02}}, "agreement_between_methods": {"the_level_lies": {"in the gap's lower half": "HSE06, DD-r²SCAN, HISS and r²SCAN"}, "the_lower_barrier_on_the_curves_is": {"the hole's": "HISS and r²SCAN"}, "the_electron's_capture_is": {"inverted": "HSE06, DD-r²SCAN, HISS and r²SCAN"}, "the_hole's_capture_is": {"inverted": "HSE06, DD-r²SCAN and HISS", "not inverted": "r²SCAN"}, "range_of_λ_among_the_hybrids_as_percent_of_its_mean": 44}, "atoms_in_HSE06": {"orbital_that_takes_the_carrier": "By Löwdin's projections at x = 0.5 and one k-point, which can make like atoms differ, it has 62% on O4 (mostly p) and 6% on O1 (mostly p), and 4% on the half of the atoms that is furthest from the defect.", "bonds_and_near_distances_that_change_most_Å_from_0_to_-1": ["O1–O2 3.414 → 3.538", "O4–Zn1 2.011 → 1.888", "Zn3–O4 2.001 → 1.882", "O4–Zn2 2.004 → 1.888", "O3–O2 3.517 → 3.609", "O3–O4 3.663 → 3.584", "Zn2–O6 1.963 → 2.024", "Zn3–O7 1.954 → 2.006", "Zn1–O5 1.931 → 1.982"], "shortest_distances_between_a_vacancy's_neighbours_Å": ["O–O 3.41 → 3.54 (3.21 in the perfect crystal)", "O–O 3.52 → 3.52 (3.24 in the perfect crystal)", "O–O 3.52 → 3.55 (3.21 in the perfect crystal)", "O–O 3.51 → 3.57 (3.24 in the perfect crystal)", "O–O 3.52 → 3.61 (3.21 in the perfect crystal)", "O–O 3.66 → 3.58 (3.24 in the perfect crystal)"], "columns": "atom | place at x = 0, in Å from the defect's middle | move to x = 1, in Å | moments at x = 0 and 1, in μB | Bader charges likewise", "nearest_atoms": ["O1 | -1.68 0.97 -0.67 | -0.05 0.05 0.00 | 0.03 0.01 | -1.27 -1.28", "O2 | 0.03 -0.02 2.11 | -0.01 0.03 0.11 | 0.03 0.01 | -1.28 -1.29", "O3 | 1.83 1.06 -0.72 | 0.01 0.01 0.00 | 0.81 0.81 | -0.78 -0.78", "O4 | 0.00 -2.12 -0.72 | 0.02 0.09 0.04 | 0.81 0.01 | -0.78 -1.28", "O5 | -0.01 0.00 -3.27 | 0.00 -0.01 0.00 | 0.01 0.01 | -1.29 -1.30", "Zn1 | -0.01 -1.85 -2.71 | 0.00 -0.02 0.15 | 0.02 0.00 | 1.32 1.30", "Zn2 | -1.71 -2.82 0.05 | 0.13 0.07 -0.05 | 0.02 0.00 | 1.32 1.30", "Zn3 | 1.70 -2.84 0.06 | -0.11 0.04 -0.05 | 0.02 0.00 | 1.32 1.30", "O6 | -1.62 -4.66 -0.63 | -0.02 -0.02 0.01 | 0.03 0.00 | -1.30 -1.31", "O7 | 1.61 -4.67 -0.63 | 0.03 -0.03 0.01 | 0.03 0.00 | -1.29 -1.31"]}, "curves_in_HSE06": {"columns": "x | Q in u½Å | the cell's energy in eV above its own minimum, of v_Zn(0) | of v_Zn(-1). Brackets mark a point that the curve leaves out, as one charge's electrons are changing their state there or before it, and a dash one that wasn't obtained.", "points": ["-2.47 | -6.03 | 2.585 | –", "-1.79 | -4.37 | 1.389 | –", "-1.16 | -2.84 | 0.597 | –", "-0.58 | -1.43 | 0.151 | (0.855)", "0.00 | 0.00 | 0.000 | (0.522)", "0.25 | 0.61 | 0.026 | 0.338", "0.50 | 1.22 | 0.099 | 0.161", "0.75 | 1.83 | 0.203 | 0.042", "1.00 | 2.44 | 0.323 | 0.000", "1.46 | 3.58 | (0.586) | 0.154", "1.91 | 4.66 | – | 0.616", "2.35 | 5.74 | – | 1.416", "2.79 | 6.83 | – | 2.618"]}, "host_crystal": {"primitive_cell_Å": ["3.2354 0.0000 0.0000", "-1.6177 2.8020 0.0000", "0.0000 0.0000 5.2115"], "supercell_matrix": [[2, 4, -1], [1, -3, -1], [-4, -3, -1]], "nearest_image_Å": 12.4, "means_over_directions_in_r²SCAN": {"optical_permittivity": 4.36, "static_permittivity": 9.08, "mean_longitudinal_optical_phonon_meV": 70}, "masses_of_one_band_and_valley_in_HSE06": {"electron": {"density_of_states": 0.25, "harmonic_mean": 0.25}, "hole": {"density_of_states": 1.7, "harmonic_mean": 0.7}}}, "notes_on_the_results": {"notes_with_values_in_HSE06_unless_they_name_another_method": ["In HSE06 the range of the electron's barrier includes an extension from a point at which two orbitals seem to mix, which tends to be too high.", "In HSE06 and DD-r²SCAN the carrier changes its orbital on the defect between the minima. The curves keep to one orbital, so barriers beyond that change are less sure.", "In DD-r²SCAN the range of the hole's barrier includes an extension from a point at which two orbitals seem to mix, which tends to be too high."]}, "run_times": ["HSE06 relaxation and search for lower electronic states in our DFT code, 3 runs (139 atoms): 23 to 37 s each on one H200.", "HSE06 in our DFT code: both charges' relaxations, the points of both curves, and the searches for lower electronic states (139 atoms): 183 s on one H200.", "HSE06 relaxation of the perfect supercell, and band edges in the primitive cell, in our DFT code (140 atoms): 13 s on one H200.", "HSE06 electron–phonon couplings with the band edges in our DFT code (139 atoms): 123 s on one H200.", "DD-r²SCAN in our DFT code: both charges' relaxations, the points of both curves, and the searches for lower electronic states (139 atoms): 266 s on one H200.", "DD-r²SCAN relaxation of the perfect supercell, and band edges in the primitive cell, in our DFT code (140 atoms): 17 s on one H200.", "HISS in our DFT code: both charges' relaxations, the points of both curves, and the searches for lower electronic states (139 atoms): 278 s on one H200.", "HISS relaxation of the perfect supercell, and band edges in the primitive cell, in our DFT code (140 atoms): 26 s on one H200.", "r²SCAN in our DFT code: both charges' relaxations, the points of both curves, and the searches for lower electronic states (139 atoms): 481 s on 32 vCPUs (AMD EPYC).", "r²SCAN relaxation of the perfect supercell, and band edges in the primitive cell, in our DFT code (140 atoms): 12 s on 32 vCPUs (AMD EPYC)."]}